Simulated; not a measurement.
{"formula": "CsAg2RuBr8", "space_group": "P-1", "property": "orbital make-up of the electronic states", "method": {"name": "r²SCAN+rVV10, with Löwdin's projections of the states", "program": "our DFT code", "known_error": "In our tests on 61 crystals, our DFT code and VASP agreed within 0.05 eV on a centre and 1 point on a share nine times in ten, but another choice of orbitals often changes a share by 10 to 60% of itself, and typically moves a centre by 0.1 eV, or by 0.3 for an early metal's d and 0.7 for a metal's p."}, "notes": ["Our DFT code projects the states on free atoms' orbitals, made orthogonal by Löwdin's method, and our own script averages over energy, so counts and shares are approximate.", "A shell's centre is the mean energy of the middle 80% of its filled states, over all its element's atoms, and its marks are the means around their 10% and 90% points. Its count includes its share of the bonds, so a formally empty shell has one too.", "Energies are from the Fermi level, and states are counted down to −12 eV, or −17 for Cs 5p and Br 4p. A shell may have gaps between its marks, so its centre is a mean and needn't be a level. Weight in a distant band can pull a mark far out, and the centre too.", "Densities of states are of both spins, and are converged to about 5%, except beside narrow peaks and in dips. Those at the Fermi level are averaged over about 0.1 eV, so beside a steep edge they take in its tail.", "The empty d shell of Cs isn't projected on, though those of Ca, Sr and Ba are. So the other atoms' figures take in part of that weight, and can read up to about a fifth higher than they would beside one of those three.", "The rest of the states lies in shells that aren't named, such as most elements' outer s, or in no orbital, as between the atoms. Most metals' empty p shells aren't projected on, so their neighbours' counts and shares take in part of that weight.", "These states are calculated without spin–orbit coupling, which would split Br 4p and Cs 5p.", "The remaining notes are on the crystal's structure and ground state.", "Without a U, r²SCAN+rVV10 can turn an insulating oxide or halide with moments into a metal.", "r²SCAN+rVV10 can give a metal moments that are too large, or that the real one lacks, and can choose the wrong order."], "caution": "The crystal's structure or ground state is in some doubt; see the notes after the results.", "values": {"filled_shells": {"Cs 5p": {"electrons_per_atom": 6.0, "centre_eV": -7.21, "lower_mark_eV": -7.3, "upper_mark_eV": -7.1}, "Ag 4d": {"electrons_per_atom": 9.8, "centre_eV": -2.56, "lower_mark_eV": -3.7, "upper_mark_eV": -0.8}, "Ru 4d": {"electrons_per_atom": 6.5, "centre_eV": -3.36, "lower_mark_eV": -5.0, "upper_mark_eV": -0.8}, "Br 4p": {"electrons_per_atom": 5.3, "centre_eV": -2.36, "lower_mark_eV": -4.6, "upper_mark_eV": -0.6}}, "states_at_the_fermi_level_per_eV_per_atom": 0.35, "mean_states_per_eV_per_atom_in_ranges_from_the_fermi_level": {"−1.5 to 0 eV": 1.14, "−0.3 to 0 eV": 0.44, "0 to 0.3 eV": 0.55, "0 to 1.5 eV": 0.17}, "shares_at_the_fermi_level_percent": {"Br 4p": 63, "Ru 4d": 27, "Ag 4d": 8, "the rest": 2}, "states_at_the_fermi_level_per_eV_per_atom_of_its_element": {"Ag 4d": 0.16, "Ru 4d": 1.13, "Br 4p": 0.33}}, "structure": {"cell": {"a": 6.826, "b": 6.482, "c": 9.401, "alpha": 72.98, "beta": 80.11, "gamma": 62.54}, "sites": [["Cs", "1a", 0, 0, 0], ["Ag", "2i", 0.4233, 0.3361, 0.3274], ["Ru", "1b", 0, 0, 0.5], ["Br", "2i", 0.145, 0.6611, 0.7178], ["Br", "2i", 0.2081, 0.1828, 0.57], ["Br", "2i", 0.3194, 0.7901, 0.3413], ["Br", "2i", 0.3786, 0.305, 0.0704]], "relaxed_in": "r²SCAN+rVV10", "starting_structure": "a calculated one from the Alexandria database"}, "ground_state": {"method": "r²SCAN+rVV10", "program": "our DFT code", "energy_above_hull_meV_per_atom": 68, "magnetic_order": "antiferromagnetic"}, "notes_on_the_results": {"notes": ["Within 1.5 eV of the Fermi level the density of states, per eV and atom and averaged over about 0.1 eV, is highest (1.67) at −0.60 eV. Unaveraged, it is under 0.002, as in a gap or a very light band, from about +0.43 to +1.48 eV.", "The remaining notes are on the crystal's structure and ground state.", "The crystal's relaxation moved far from the starting structure.", "Started from a learned potential's guess instead, DFT relaxes the crystal into another form, with space group P-1 and 29.17 Å³ per atom, which is 10 meV per atom lower, and which the energy above the hull doesn't count.", "The ground state leaves out spin–orbit coupling, which is strong on Ru, and can change or remove the moments, and with them the order and any gap."]}, "run_times": {"this_property": ["Our DFT code, r²SCAN+rVV10 single point with density of states (24 atoms, 96 k-points, 480-point k-mesh for the density of states, spin-polarised): 13 min on 16 vCPUs (Intel Xeon)."]}}